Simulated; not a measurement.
{"formula": "K6Na3GaSb4", "space_group": "P6_3/mmc", "property": "point defect", "of": {"defect": "Ga on Na's site"}, "method": {"name": "DD-RSH-CAM supercell at one k-point, with the atoms held where r²SCAN+rVV10 left them after a search in PBEsol, and corrected for its size", "program": "Our DFT code for the hybrid's energies, with VASP 6.6.1 for the search and the defect's orbitals, our DFT code for the band gap and the permittivities, our DFT code for the step to the valence-band top, and pydefect 0.10.1 for the correction", "known_error": "This sort of defect wasn't checked systematically, but donors' levels deeper than 0.1 eV were 0.4 eV from measured ones on average, and anion vacancies' 0.2 eV. Any check of this hybrid's levels against measurement, here or in the notes, used r²SCAN's step from the supercell's highest filled level to the valence-band top. None was repeated with the hybrid's own step, which is used here. That step is calculated in our DFT code. Those checks against measurement, and any on this hybrid's levels in the notes, took its energies from VASP, and weren't repeated with our DFT code's, which are used here."}, "notes": ["Charges from +2 to 0 were calculated, in a supercell of 56 atoms whose images lie 10.1 Å apart. There, at one mean-value k-point, away from Γ, VASP relaxed eleven defect structures with PBEsol, and then, with r²SCAN+rVV10, the best at each charge that the defect held. A relaxation stops, often at its first step in the second functional, once it is predicted to gain under 4 meV more in the first or 8 meV in the second, and that gain is counted. One that runs out of steps may have up to 50 meV left. The size correction (after Kumagai and Oba) uses a static permittivity of 9.8 to 12.2 by axis.", "Only the nearest neighbours are listed, so longer bonds may be left out.", "The remaining notes are on the crystal's structure and ground state.", "Without spin–orbit coupling, a narrow gap in r²SCAN+rVV10 of a compound of Sb, Te, Hg or Tl can be too wide as well as too narrow."], "caution": "Some of these results are doubtful; see the notes after them.", "structure": {"cell": {"a": 10.103, "c": 10.422}, "sites": [["K", "12k", 0.208, 0.416, 0.5384], ["Na", "6h", 0.1153, 0.2306, 0.25], ["Ga", "2c", "1/3", "2/3", 0.25], ["Sb", "2a", 0, 0, 0], ["Sb", "6h", 0.482, 0.964, 0.25]], "relaxed_in": "r²SCAN+rVV10", "starting_structure": "a calculated one from the Materials Project"}, "values": {"host_band_gap_eV": 1.72, "stable_charges": [2, 0], "further_charges_may_be_stable": true, "transition_levels": [{"charges": "+2/0", "above_valence_band_eV": 0.86, "below_conduction_band_eV": 0.86}]}, "ground_state": {"method": "r²SCAN+rVV10", "program": "our DFT code", "energy_above_hull_meV_per_atom": 0, "magnetic_order": "none"}, "notes_on_the_results": {"notes": ["VASP then ran DD-RSH-CAM on three of the defect's structures and on the perfect cell, with the atoms held. Those are the states that were stable in r²SCAN or might become so, and the hybrid hasn't tested any other charge. The valence-band top is the perfect cell's highest level, moved by DD-RSH-CAM's own step from its k-point to the true top, and the gap of 1.7 eV is DD-RSH-CAM's by our DFT code. These values leave out spin–orbit coupling, which narrows the ground state's gap by 0.07 eV. The step from the perfect cell's highest filled level to the valence-band top is 0.23 eV, by two DD-RSH-CAM runs in our DFT code on r²SCAN+rVV10's structures: the perfect supercell at its one k-point, and the crystal's own cell on a k-mesh. Having only one k-point shifts that level, usually downwards through the exact exchange, and counting the step from it cancels that error. DD-RSH-CAM's share of exact exchange falls from 100% at short range to 15% at long range, which is the inverse of the crystal's electronic permittivity, and is half way between at 0.5 Å. Our DFT code then ran each of VASP's DD-RSH-CAM supercells again, with its own PAW files, starting from VASP's spins, and sought no other spin. The hybrid's energies and forces, the potentials for its size corrections and the perfect cell's levels are all our DFT code's. VASP's runs give only the shapes and heights of the defect's orbitals, which decide whether a state counts, and the atoms' shares of the spin.", "As the Fermi level rises through the gap, the defect's charge goes from +2 to 0. (+2/0) lies 0.86 eV above the valence-band top and 0.86 eV below the conduction-band bottom. It takes more than one electron at once, but there the charge +1 lies 0.03 eV higher, so near that a negative U isn't shown. No negative state was found to be stable in the gap.", "Counting from the valence-band top, the study from r²SCAN+rVV10's energies, in HSE06's gap of 1.4 eV, has (+2/+1) at 0.55 eV; (+1/0) at 0.63 eV. That puts (+2/+1) 0.83 eV and (+1/0) 0.75 eV below HSE06's conduction-band bottom.", "At a charge of +2, it has 4 Sb at 2.90 to 3.01 Å, 2 Na at 3.36 Å, 6 K at 3.48 to 3.93 Å and 1 Ga at 3.73 Å, where Na had 4 Sb at 3.30 to 3.38 Å, 6 K at 3.42 to 3.85 Å, 2 Na at 3.49 Å and 1 Ga at 3.82 Å. At a charge of 0, it has 4 Sb at 3.27 to 3.42 Å, 6 K at 3.33 to 3.81 Å, 2 Na at 3.45 Å and 1 Ga at 3.78 Å, where Na had 4 Sb at 3.30 to 3.38 Å, 6 K at 3.42 to 3.85 Å, 2 Na at 3.49 Å and 1 Ga at 3.82 Å.", "No run was made at a negative charge, since the search stops where PBEsol shows no level of the defect's own for more electrons, so such a state isn't ruled out."]}, "run_times": {"this_property": ["Our DFT code, r²SCAN DFPT permittivity and Born charges with their ground state (28 atoms, 3×3×3 k-mesh, 4×4×4 k-mesh for the density and further k-points of its own for the field's response): 4.6 min on 16 vCPUs (Intel Xeon).", "Our DFT code, RPA@r²SCAN dielectric matrix at one q-point with its ground state (28 atoms, 1 k-point, 3,843 empty bands, 100 eV screening cutoff): 5.2 min on 16 vCPUs (Intel Xeon).", "Our DFT code, DD-RSH-CAM single point (28 atoms, 2×2×2 k-mesh): 64 s on 32 vCPUs (AMD EPYC).", "Our DFT code, DD-RSH-CAM's screened stand-in single point with band energies (28 atoms, 2×2×2 k-mesh, bands at 1 k-point): 2.2 min on 32 vCPUs (Intel Xeon).", "Our DFT code, r²SCAN single point (28 atoms, 3×3×3 k-mesh): 24 s on 4 vCPUs (AMD EPYC).", "Our DFT code, r²SCAN single point (28 atoms, 4×4×4 k-mesh): 7 s on 16 vCPUs (AMD EPYC).", "Our DFT code, r²SCAN single point with band energies, 3 runs (28 atoms, 3×3×3 k-mesh): from 12 s (bands at 6 k-points) to 18 s (bands at 18 k-points) on 16 vCPUs (AMD EPYC), summing to 45 s.", "Our DFT code, r²SCAN single point with band energies (28 atoms, 3×3×3 k-mesh, bands at 4 k-points): 36 s on 4 vCPUs (AMD EPYC).", "Our DFT code, HSE06 single point with band energies (28 atoms, 2×2×2 k-mesh, bands at 1 k-point): 2.2 min on 32 vCPUs (AMD EPYC).", "Our DFT code, r²SCAN DFPT Γ-point phonons, permittivity and Born charges with their ground state (28 atoms, 3×3×3 k-mesh, 4×4×4 k-mesh for the density and further k-points of its own for the field's response): 5.2 min on 16 vCPUs (AMD EPYC).", "pydefect, finite-size charge corrections, 12 runs: 2 to 3 s each on 4 vCPUs (AMD EPYC), summing to 29 s.", "Our DFT code, DD-RSH-CAM single point of the perfect supercell for the step to the valence-band top (56 atoms, 1 k-point): 20 s on 16 vCPUs (Intel Xeon).", "Our DFT code, DD-RSH-CAM single point with band edges for the step to the valence-band top (28 atoms, 27 k-points): 30 s on 16 vCPUs (Intel Xeon).", "Our DFT code, DD-RSH-CAM single point of a supercell, 4 runs (56 atoms, 1 k-point): from 1.9 min to 5.8 min on 4 vCPUs (Intel Xeon), summing to 17 min.", "Its runs, timed or not, include those on the perfect crystal, and the semilocal search for the defect's structures."]}}